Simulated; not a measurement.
{"formula": "Fr2SeCl6", "space_group": "Fm-3m", "property": "electric field gradients and quadrupole couplings", "method": {"name": "r²SCAN+rVV10", "program": "dft", "known_error": "In our tests on 74 crystals, 83 quadrupole couplings of various elements lay typically 10% from the measured ones, and within 25% four times in five, though small ones can be far off."}, "notes": ["The gradients are for atoms at rest. Vzz is the tensor's principal value of largest size. A coupling is the size of eQVzz/h, for the isotope's tabulated quadrupole moment Q (Stone, IAEA, INDC(NDS)-0833, 2021).", "The values leave out spin–orbit coupling.", "The remaining notes are on the crystal's structure and ground state.", "Nearly all the compounds of Fr from which the hull is built are copies of like elements' compounds, so a missing competing phase is likelier than usual.", "The gap of a halide in r²SCAN+rVV10 is typically 25 to 35% too narrow, by our tests."], "values": {"sites": {"Fr": {"Vzz_1e21_V_per_m2": 0.0}, "Se": {"Vzz_1e21_V_per_m2": 0.0}, "Cl": {"Vzz_1e21_V_per_m2": 21.6, "asymmetry": 0.0, "Vzz_axis": "along ⟨100⟩ (towards a neighbouring Se)", "isotope": "35Cl", "quadrupole_coupling_size_MHz": 42.7, "highest_NQR_line_MHz": 21.3}}}, "structure": {"cell": {"a": 10.36}, "sites": [["Fr", "8c", 0.25, 0.25, 0.25], ["Se", "4a", 0, 0, 0], ["Cl", "24e", 0.2341, 0, 0]], "relaxed_in": "r²SCAN+rVV10", "starting_structure": "a guess, made by putting other elements into another crystal's structure, with its cell estimated from like compounds, by learned potentials and a fit to DFT's volumes"}, "ground_state": {"method": "r²SCAN+rVV10", "program": "dft", "energy_above_hull_meV_per_atom": 0, "magnetic_order": "none"}, "notes_on_the_results": {"notes": ["Among the atoms of Cl, Vzz lies along 3 different directions.", "By Löwdin's projections, Cl's p orbital along the axis of Vzz holds 1.54 electrons, and the two across it 1.95 each on average. These counts move charge from anions to cations, so they compare only between sites with like neighbours, and to about 0.03 electron. In our tests such counts followed large changes of a gradient, but not always those of about 10%."]}, "run_times": {"this_property": ["r²SCAN+rVV10 single point with electric field gradients (9 atoms, 5×5×5 k-mesh): 24 s on 4 vCPUs (Intel Xeon).", "r²SCAN+rVV10 single point (9 atoms, 5×5×5 k-mesh): 21 s on 4 vCPUs (AMD EPYC).", "Together these used 3.0 vCPU-minutes."]}}